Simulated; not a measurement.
{"formula": "KCo2Se3", "space_group": "P2_1/m", "property": "magnetic ground state among collinear orders", "method": {"name": "r²SCAN", "program": "dft", "known_error": "On insulators without a U in our tests, it told rightly whether a magnet has a net moment or is an antiferromagnet in 124 of 135, missed measured ordered moments by 0.4 μB on average, and gave an order to 9 of 22 that really have none. Its competing phases and elements may have used any of our builds. Put on one zero, their energies agreed within 0.13 meV per atom in nine of ten, but about one magnetic run in fifty ended in another state."}, "notes": ["The moments are spins alone, and a site's is that within a sphere whose radius is about 0.4 of its atom's shortest bond.", "A label such as Co2 counts that element's sites, in the structure's order.", "r²SCAN's large moments can open a gap in a chalcogenide or pnictide of Fe, Co or Ni that is really a metal, as FeSe is, though a real gap may also be over twice as wide."], "caution": "Some of these results are doubtful; see the notes after them.", "structure": {"cell": {"a": 8.346, "b": 3.676, "c": 9.773, "beta": 118.2}, "sites": [["K", "2e", 0.0255, 0.25, 0.2505], ["Co", "2e", 0.4817, 0.25, 0.1482], ["Co", "2e", 0.5131, 0.25, 0.592], ["Se", "2e", 0.3453, 0.25, 0.8743], ["Se", "2e", 0.6807, 0.25, 0.4367], ["Se", "2e", 0.7213, 0.25, 0.859]], "relaxed_in": "r²SCAN", "starting_structure": "a calculated one from the Open Quantum Materials Database"}, "values": {"magnetic_order": "antiferromagnetic", "kind_of_order_is_decided_in_this_method": true, "net_moment_μB_per_formula_unit": 0.0, "site_moments_μB": {"Co2": [2.14, -2.14], "Se2": [0.03, -0.03], "Se3": [0.09, -0.09]}, "list_of_orders": [{"order": "spins opposed in 1/4 of the Co2–Co2 pairs at 2.45 Å, 1/4 at 8.15 Å and 1/4 at 8.32 Å", "energy_meV_per_magnetic_atom": -7.5}, {"order": "spins opposed in none of the Co2–Co2 pairs at 2.45 Å, all at 8.15 Å and none at 8.32 Å", "energy_meV_per_magnetic_atom": -0.9}, {"order": "parallel spins", "energy_meV_per_magnetic_atom": 0}, {"order": "spins opposed in none of the Co2–Co2 pairs at 2.45 Å, all at 8.15 Å and all at 8.32 Å", "energy_meV_per_magnetic_atom": 0.4}, {"order": "the ground state's order (spins opposed in half of the Co2–Co2 pairs at 2.45 Å, half at 8.15 Å and half at 8.32 Å)", "energy_meV_per_magnetic_atom": 5.2}, {"order": "spins opposed in all of the Co2–Co2 pairs at 2.45 Å, all at 8.15 Å and all at 8.32 Å", "energy_meV_per_magnetic_atom": 160}]}, "ground_state": {"method": "r²SCAN", "program": "dft", "energy_above_hull_meV_per_atom": 49}, "notes_on_the_results": {"notes": ["By their coarse meshes of k-points, the list's energies can be several meV off.", "Spins are opposed in half of the Co2–Co2 pairs at 2.51 Å. The spins form (1 1 −1) layers 1.1 to 2.2 Å apart, two up and two down.", "This is the lowest state found from 18 collinear starts. The list's distances and energies, per magnetic atom, are from rougher runs with fewer k-points, on the structure relaxed from parallel spins. With the two compared states relaxed and with the full k-points, this state lies 36 meV per magnetic atom below parallel spins. The order that is lowest in the list ends 4.6 meV per magnetic atom above this one. The list leaves out further states, from +0.7 up. In the list, the states at −0.9, 0 and +0.4 are metals. The atoms that count as magnetic here are half of the Co.", "By our own fit to the orders' energies, the couplings compete. So a non-collinear order, which this search leaves out, may be lower on the undistorted crystal, although this order's distortion can make up for that.", "In its magnetic order, a distortion strains the crystal by up to 1.6% and shifts atoms by up to 0.06 Å, which is averaged out in the structure that is given."]}}